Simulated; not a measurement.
{"material": "amorphous La₀.₇Ga₀.₃O₁.₅ on GaAs", "family": "amorphous insulators on silicon, germanium and other cubic channels", "design": {"channel": "GaAs", "host": "La", "guest": "Ga", "share": 0.3, "nitrogen": 0}, "what": "one periodic stack of amorphous La₀.₇Ga₀.₃O₁.₅ and GaAs(001), with two interfaces", "formula": "Ga63La35As40O87", "method": "A stack is periodic, with two abrupt interfaces on GaAs(001), and has no native oxide, interlayer, hydrogen or fixed charge. Both of the channel's faces end in Ga. The insulator has just enough extra anions to take the electrons of the faces' cut bonds. The insulator was melted and quenched between the faces by the learned potential PET-MAD, with every mass set to 25 u, under restraints that keep the channel whole, its back bonds free of anions, the anions apart and the film unpolarised. Then r²SCAN relaxed it for up to about eight steps at one k-point, with the channel's inner planes held, and lined up the two sides by the potentials at their atoms. The insulator's edges are medians over 6 cells of the glass alone, which PET-MAD quenched and r²SCAN relaxed. They are from PBE0 with 1/ε∞ of exact exchange, in one snapshot of PET-MAD's zero-point and 300 K vibrations. The channel's edges are HSE06's at r²SCAN's lattice, with the valence edge raised as spin–orbit coupling raises r²SCAN's. The code is our DFT code, but for the channel's lattice and spin–orbit shift and the glass's ε∞, which are VASP's.", "check_against_measurements": {"summary": "This method failed its check, against internal photoemission from one group on 12 channels and photoemission from seven groups on silicon. Between channels, a change in the insulator's conduction edge over the channel's valence edge was 0.68 eV off (root mean square), where 0.5 was allowed and predicting no change gives 0.70. A change of insulator was 0.69 eV off for electrons, against 0.64, and 0.87 for holes, against 0.92. Without silica, both were about twice as far off as predicting no change. Against internal photoemission, the conduction edges of insulators other than silica lay 0.5 eV too low on silicon, on average, and 0.5 eV too high on germanium. Barriers for holes were 0.7 eV too high on average, and Al₂O₃'s and HfO₂'s on silicon 0.9 to 2.3 eV too high. Nine of the alloy channels weren't compared, SiGe among them. The channel's gap, which the barrier for electrons subtracts, is unchecked, as are the density, the permittivity and the bonds.", "properties": {}}, "caveats": ["The potential feels no long-range field, and it sets where the ions near the interface end up, and so the interface's dipole. Melting eight pairs again in r²SCAN moved their mean barriers by up to 0.7 eV, and the standard errors leave that out.", "A stack has a gap if r²SCAN gives it over 0.3 eV at its one k-point. The others are averaged in, and the mean is unsound if they are the majority.", "By our own rule, a cell is partly crystallised if its cations' strongest Bragg peak is over half a perfect crystal's. Glassy ones have 0.15 to 0.4 of it, and some lie between.", "The hybrid's gaps of these glasses can miss those of real films by about 2 eV either way. Silica's is 9.9 eV against a measured 8.9 (Afanas'ev and Stesmans, 2000)."], "against_photoemission": "This very pair wasn't compared. In the check's AlLaO₃ on GaAs, the insulator's conduction edge over the channel's valence edge is 0.48 eV above one group's measured value, and the barrier for holes is 0.13 eV below what follows from that group's gap of the insulator. This design may miss by another amount.", "this_stack": {"electron_barrier_ev": 1.746, "hole_barrier_ev": 2.328, "r2scan_gap_at_one_k_point_ev": 1.813}, "mean_of_all_stacks": {"electron_barrier_ev": 1.787, "hole_barrier_ev": 2.287, "percent_with_a_gap": 100.0}, "partly_crystallised": false, "strongest_bragg_peak_of_the_cations": 0.163, "mean_atom_of_the_channel_faces": {"bonds_to_insulator_anions": 1.938, "bonds_to_insulator_cations": 0.0, "bonds_along_the_face": 0.0, "share_with_under_four_bonds": 0.062}, "largest_force_left_ev_angstrom": 0.067, "quench_ps": 13.8, "structure_from_learned_potential": {"lattice_angstrom": [[11.336, 0.0, 0.0], [0.0, 11.336, 0.0], [0.0, 0.0, 33.52]], "sites_fractional": [["Ga", 0.9812, 0.9925, 0.4279], ["Ga", 0.2755, 0.2569, 0.4257], ["Ga", 0.9913, 0.4671, 0.4161], ["Ga", 0.2798, 0.8054, 0.4283], ["Ga", 0.5069, 0.9997, 0.4199], ["Ga", 0.7091, 0.2226, 0.4256], ["Ga", 0.4831, 0.4795, 0.4277], ["Ga", 0.7694, 0.772, 0.4254], ["As", 0.1399, 0.3668, 0.3803], ["As", 0.377, 0.1237, 0.3796], ["As", 0.1267, 0.8874, 0.3831], ["As", 0.3744, 0.6341, 0.3887], ["As", 0.6217, 0.3762, 0.3819], ["As", 0.8688, 0.1281, 0.3847], ["As", 0.6333, 0.8727, 0.3801], ["As", 0.8799, 0.6243, 0.3834], ["Ga", 0.9993, 0.2481, 0.3392], ["Ga", 0.2497, 0.003, 0.3378], ["Ga", 0.0059, 0.7528, 0.3398], ["Ga", 0.255, 0.5075, 0.3398], ["Ga", 0.5003, 0.2511, 0.3381], ["Ga", 0.7526, 0.0028, 0.3384], ["Ga", 0.5007, 0.7474, 0.3402], ["Ga", 0.7506, 0.4999, 0.3392], ["As", 0.125, 0.125, 0.2959], ["As", 0.375, 0.375, 0.2959], ["As", 0.125, 0.625, 0.2959], ["As", 0.375, 0.875, 0.2959], ["As", 0.625, 0.125, 0.2959], ["As", 0.875, 0.375, 0.2959], ["As", 0.625, 0.625, 0.2959], ["As", 0.875, 0.875, 0.2959], ["Ga", 0.0, 0.0, 0.2536], ["Ga", 0.25, 0.25, 0.2536], ["Ga", 0.0, 0.5, 0.2536], ["Ga", 0.25, 0.75, 0.2536], ["Ga", 0.5, 0.0, 0.2536], ["Ga", 0.75, 0.25, 0.2536], ["Ga", 0.5, 0.5, 0.2536], ["Ga", 0.75, 0.75, 0.2536], ["As", 0.125, 0.375, 0.2114], ["As", 0.375, 0.125, 0.2114], ["As", 0.125, 0.875, 0.2114], ["As", 0.375, 0.625, 0.2114], ["As", 0.625, 0.375, 0.2114], ["As", 0.875, 0.125, 0.2114], ["As", 0.625, 0.875, 0.2114], ["As", 0.875, 0.625, 0.2114], ["Ga", 0.0, 0.25, 0.1691], ["Ga", 0.25, 0.0, 0.1691], ["Ga", 0.0, 0.75, 0.1691], ["Ga", 0.25, 0.5, 0.1691], ["Ga", 0.5, 0.25, 0.1691], ["Ga", 0.75, 0.0, 0.1691], ["Ga", 0.5, 0.75, 0.1691], ["Ga", 0.75, 0.5, 0.1691], ["As", 0.125, 0.125, 0.1268], ["As", 0.375, 0.375, 0.1268], ["As", 0.125, 0.625, 0.1268], ["As", 0.375, 0.875, 0.1268], ["As", 0.625, 0.125, 0.1268], ["As", 0.875, 0.375, 0.1268], ["As", 0.625, 0.625, 0.1268], ["As", 0.875, 0.875, 0.1268], ["Ga", 0.0065, 0.9945, 0.0867], ["Ga", 0.2471, 0.2523, 0.085], ["Ga", 0.001, 0.4979, 0.0829], ["Ga", 0.2518, 0.7459, 0.0849], ["Ga", 0.4972, 0.0014, 0.0834], ["Ga", 0.744, 0.2561, 0.0846], ["Ga", 0.5049, 0.4927, 0.0829], ["Ga", 0.7479, 0.7527, 0.0834], ["As", 0.1314, 0.3755, 0.0374], ["As", 0.3624, 0.124, 0.0432], ["As", 0.1262, 0.8688, 0.0433], ["As", 0.3726, 0.615, 0.0419], ["As", 0.6233, 0.3645, 0.0354], ["As", 0.8883, 0.1361, 0.0493], ["As", 0.6321, 0.8888, 0.0391], ["As", 0.8666, 0.6166, 0.0404], ["Ga", 0.0195, 0.224, 0.0001], ["Ga", 0.2215, 0.0171, 0.0006], ["Ga", 0.9791, 0.7632, 0.0044], ["Ga", 0.2883, 0.465, 0.9942], ["Ga", 0.4782, 0.2391, 0.996], ["Ga", 0.8028, 0.0099, 0.0025], ["Ga", 0.5136, 0.7335, 0.0066], ["Ga", 0.7237, 0.5168, 0.9939], ["La", 0.7856, 0.051, 0.5066], ["La", 0.4532, 0.3229, 0.6855], ["La", 0.7871, 0.9975, 0.8345], ["O", 0.3065, 0.1268, 0.6836], ["La", 0.8292, 0.7584, 0.7626], ["O", 0.1188, 0.3037, 0.6493], ["O", 0.3553, 0.1918, 0.9003], ["O", 0.9134, 0.1575, 0.5564], ["O", 0.398, 0.8743, 0.5475], ["La", 0.8873, 0.6611, 0.6582], ["O", 0.1304, 0.5906, 0.6538], ["O", 0.4604, 0.7707, 0.9557], ["O", 0.5534, 0.4703, 0.9156], ["O", 0.6044, 0.1049, 0.4477], ["O", 0.3891, 0.4602, 0.7365], ["O", 0.6821, 0.688, 0.6414], ["O", 0.1625, 0.9581, 0.7494], ["O", 0.5232, 0.7279, 0.7624], ["O", 0.0473, 0.7164, 0.9568], ["O", 0.7177, 0.8032, 0.8224], ["O", 0.8781, 0.1966, 0.7001], ["Ga", 0.396, 0.064, 0.9311], ["La", 0.4402, 0.9872, 0.6511], ["La", 0.5212, 0.2729, 0.4989], ["O", 0.3523, 0.4316, 0.6346], ["Ga", 0.1428, 0.1703, 0.679], ["O", 0.7502, 0.2844, 0.8906], ["La", 0.044, 0.2528, 0.5076], ["O", 0.3729, 0.868, 0.8121], ["O", 0.217, 0.4571, 0.8341], ["La", 0.009, 0.7885, 0.5034], ["La", 0.0043, 0.9431, 0.9265], ["O", 0.6043, 0.2705, 0.7405], ["O", 0.3515, 0.6529, 0.6813], ["O", 0.7214, 0.5113, 0.8512], ["O", 0.6238, 0.0201, 0.6852], ["O", 0.2182, 0.1983, 0.4724], ["O", 0.1259, 0.8255, 0.8844], ["O", 0.6387, 0.1456, 0.545], ["O", 0.4775, 0.3666, 0.558], ["O", 0.166, 0.144, 0.557], ["O", 0.3841, 0.3523, 0.9721], ["O", 0.9104, 0.6646, 0.5909], ["O", 0.1455, 0.869, 0.554], ["O", 0.9463, 0.2969, 0.9572], ["La", 0.5246, 0.7245, 0.5011], ["Ga", 0.5189, 0.9963, 0.5467], ["O", 0.4904, 0.9707, 0.894], ["O", 0.9796, 0.5263, 0.8833], ["Ga", 0.7078, 0.4387, 0.9013], ["O", 0.923, 0.4507, 0.6659], ["O", 0.9484, 0.3999, 0.4614], ["Ga", 0.2771, 0.0683, 0.7374], ["O", 0.5518, 0.5047, 0.477], ["La", 0.1549, 0.8419, 0.6917], ["La", 0.5704, 0.6379, 0.6973], ["La", 0.6402, 0.9127, 0.9339], ["O", 0.7079, 0.2663, 0.6239], ["Ga", 0.2865, 0.5832, 0.6344], ["La", 0.8341, 0.6863, 0.8715], ["O", 0.7293, 0.2827, 0.4765], ["La", 0.9659, 0.1643, 0.7618], ["O", 0.8784, 0.8745, 0.4485], ["Ga", 0.6122, 0.161, 0.5994], ["O", 0.0899, 0.092, 0.979], ["O", 0.7873, 0.9825, 0.7586], ["O", 0.2654, 0.8816, 0.6314], ["O", 0.144, 0.4746, 0.7282], ["La", 0.2818, 0.3398, 0.7835], ["La", 0.7724, 0.3706, 0.7099], ["La", 0.9038, 0.3034, 0.6065], ["La", 0.0228, 0.9979, 0.5886], ["O", 0.4043, 0.9035, 0.4498], ["O", 0.411, 0.1148, 0.5319], ["Ga", 0.9351, 0.5371, 0.559], ["O", 0.7645, 0.6042, 0.7225], ["O", 0.6381, 0.7295, 0.8981], ["La", 0.2526, 0.0072, 0.5051], ["Ga", 0.3833, 0.8113, 0.7592], ["O", 0.1531, 0.2012, 0.7343], ["Ga", 0.2765, 0.5754, 0.7246], ["O", 0.9285, 0.6067, 0.5095], ["O", 0.2061, 0.0494, 0.8455], ["O", 0.6218, 0.6469, 0.5523], ["O", 0.8796, 0.8783, 0.983], ["O", 0.228, 0.5258, 0.9465], ["La", 0.7641, 0.4986, 0.4874], ["La", 0.4101, 0.0953, 0.8411], ["La", 0.2593, 0.7413, 0.9281], ["O", 0.1972, 0.8026, 0.4747], ["La", 0.0128, 0.503, 0.947], ["O", 0.9613, 0.1234, 0.8898], ["O", 0.827, 0.89, 0.8938], ["La", 0.6051, 0.4858, 0.5944], ["O", 0.0117, 0.0496, 0.4787], ["O", 0.7907, 0.4461, 0.5632], ["O", 0.8423, 0.3329, 0.7776], ["O", 0.789, 0.0763, 0.9511], ["O", 0.4455, 0.3208, 0.8316], ["O", 0.5858, 0.9902, 0.5994], ["La", 0.5242, 0.7342, 0.8359], ["Ga", 0.0679, 0.1309, 0.8474], ["La", 0.3134, 0.2769, 0.5849], ["O", 0.4612, 0.1871, 0.6235], ["O", 0.4038, 0.641, 0.8884], ["O", 0.379, 0.1435, 0.7711], ["O", 0.7012, 0.6954, 0.4666], ["O", 0.0605, 0.0378, 0.6638], ["O", 0.5991, 0.4526, 0.6714], ["Ga", 0.2801, 0.8115, 0.581], ["O", 0.2807, 0.9624, 0.9521], ["Ga", 0.5344, 0.6335, 0.9267], ["O", 0.8689, 0.8976, 0.6272], ["La", 0.148, 0.8667, 0.8165], ["La", 0.3624, 0.4026, 0.8925], ["Ga", 0.086, 0.4463, 0.6763], ["La", 0.8357, 0.9982, 0.6836], ["La", 0.5843, 0.0647, 0.7488], ["O", 0.9531, 0.6841, 0.8107], ["O", 0.3922, 0.3537, 0.445], ["O", 0.6305, 0.9029, 0.5205], ["O", 0.0704, 0.2625, 0.816], ["La", 0.0194, 0.4725, 0.8204], ["O", 0.3932, 0.9335, 0.7225], ["O", 0.2481, 0.7171, 0.7525], ["O", 0.8844, 0.9063, 0.5424], ["La", 0.6531, 0.327, 0.8128], ["O", 0.5166, 0.1089, 0.9649], ["O", 0.9533, 0.8072, 0.7062], ["O", 0.6277, 0.1205, 0.8179], ["Ga", 0.8544, 0.2061, 0.9232], ["O", 0.9829, 0.0153, 0.8161], ["O", 0.795, 0.5057, 0.9435], ["O", 0.3167, 0.6563, 0.5875], ["O", 0.0322, 0.4057, 0.5618], ["La", 0.7352, 0.8085, 0.5816], ["O", 0.6123, 0.6268, 0.9798]]}, "structure_after_r2scan": {"lattice_angstrom": [[11.336, 0.0, 0.0], [0.0, 11.336, 0.0], [0.0, 0.0, 33.52]], "sites_fractional": [["Ga", 0.9807, 0.9906, 0.4277], ["Ga", 0.2718, 0.2568, 0.4244], ["Ga", 0.986, 0.4682, 0.4164], ["Ga", 0.2731, 0.8047, 0.4268], ["Ga", 0.5037, 0.9983, 0.419], ["Ga", 0.7032, 0.2239, 0.425], ["Ga", 0.4791, 0.4793, 0.4258], ["Ga", 0.7706, 0.7706, 0.4235], ["As", 0.136, 0.3687, 0.3801], ["As", 0.375, 0.1233, 0.3787], ["As", 0.1244, 0.8889, 0.3816], ["As", 0.3714, 0.6346, 0.3875], ["As", 0.6202, 0.3772, 0.3807], ["As", 0.8662, 0.1281, 0.3852], ["As", 0.6322, 0.8728, 0.3793], ["As", 0.8799, 0.6249, 0.3817], ["Ga", 0.9973, 0.2471, 0.3398], ["Ga", 0.2494, 0.0025, 0.3373], ["Ga", 0.0061, 0.7527, 0.3393], ["Ga", 0.254, 0.5071, 0.3399], ["Ga", 0.4996, 0.2505, 0.3379], ["Ga", 0.7524, 0.003, 0.3385], ["Ga", 0.4999, 0.747, 0.3401], ["Ga", 0.7505, 0.4997, 0.3389], ["As", 0.125, 0.125, 0.2959], ["As", 0.375, 0.375, 0.2959], ["As", 0.125, 0.625, 0.2959], ["As", 0.375, 0.875, 0.2959], ["As", 0.625, 0.125, 0.2959], ["As", 0.875, 0.375, 0.2959], ["As", 0.625, 0.625, 0.2959], ["As", 0.875, 0.875, 0.2959], ["Ga", 0.0, 0.0, 0.2536], ["Ga", 0.25, 0.25, 0.2536], ["Ga", 0.0, 0.5, 0.2536], ["Ga", 0.25, 0.75, 0.2536], ["Ga", 0.5, 0.0, 0.2536], ["Ga", 0.75, 0.25, 0.2536], ["Ga", 0.5, 0.5, 0.2536], ["Ga", 0.75, 0.75, 0.2536], ["As", 0.125, 0.375, 0.2114], ["As", 0.375, 0.125, 0.2114], ["As", 0.125, 0.875, 0.2114], ["As", 0.375, 0.625, 0.2114], ["As", 0.625, 0.375, 0.2114], ["As", 0.875, 0.125, 0.2114], ["As", 0.625, 0.875, 0.2114], ["As", 0.875, 0.625, 0.2114], ["Ga", 0.0, 0.25, 0.1691], ["Ga", 0.25, 0.0, 0.1691], ["Ga", 0.0, 0.75, 0.1691], ["Ga", 0.25, 0.5, 0.1691], ["Ga", 0.5, 0.25, 0.1691], ["Ga", 0.75, 0.0, 0.1691], ["Ga", 0.5, 0.75, 0.1691], ["Ga", 0.75, 0.5, 0.1691], ["As", 0.125, 0.125, 0.1268], ["As", 0.375, 0.375, 0.1268], ["As", 0.125, 0.625, 0.1268], ["As", 0.375, 0.875, 0.1268], ["As", 0.625, 0.125, 0.1268], ["As", 0.875, 0.375, 0.1268], ["As", 0.625, 0.625, 0.1268], ["As", 0.875, 0.875, 0.1268], ["Ga", 0.0052, 0.9961, 0.0863], ["Ga", 0.2476, 0.2519, 0.0847], ["Ga", 0.0007, 0.4982, 0.0826], ["Ga", 0.2514, 0.7461, 0.0846], ["Ga", 0.4977, 0.0012, 0.083], ["Ga", 0.7436, 0.2568, 0.0842], ["Ga", 0.504, 0.4931, 0.0825], ["Ga", 0.7475, 0.7531, 0.0831], ["As", 0.1314, 0.376, 0.0377], ["As", 0.3623, 0.1227, 0.0427], ["As", 0.126, 0.8704, 0.0431], ["As", 0.3713, 0.6156, 0.0415], ["As", 0.6212, 0.3645, 0.035], ["As", 0.8876, 0.1375, 0.0489], ["As", 0.6322, 0.8891, 0.0383], ["As", 0.866, 0.6171, 0.0401], ["Ga", 0.019, 0.2258, 0.9998], ["Ga", 0.2205, 0.018, 0.9996], ["Ga", 0.9785, 0.7651, 0.0041], ["Ga", 0.2871, 0.4656, 0.9933], ["Ga", 0.4759, 0.2389, 0.995], ["Ga", 0.8007, 0.0108, 0.0025], ["Ga", 0.512, 0.7348, 0.0059], ["Ga", 0.7208, 0.519, 0.9939], ["La", 0.7825, 0.0567, 0.5055], ["La", 0.4577, 0.3231, 0.687], ["La", 0.7851, 0.003, 0.8349], ["O", 0.2991, 0.1321, 0.6791], ["La", 0.8302, 0.7708, 0.7604], ["O", 0.1164, 0.3146, 0.6465], ["O", 0.3509, 0.1945, 0.8993], ["O", 0.9138, 0.1635, 0.5527], ["O", 0.3897, 0.8725, 0.5433], ["La", 0.8796, 0.6703, 0.6556], ["O", 0.1302, 0.598, 0.6518], ["O", 0.4578, 0.7722, 0.9551], ["O", 0.5496, 0.4743, 0.9142], ["O", 0.6008, 0.1045, 0.4461], ["O", 0.3915, 0.4715, 0.7353], ["O", 0.6643, 0.6819, 0.6368], ["O", 0.1509, 0.9735, 0.7475], ["O", 0.5198, 0.736, 0.7599], ["O", 0.0462, 0.7196, 0.9563], ["O", 0.7129, 0.8123, 0.8209], ["O", 0.8866, 0.2127, 0.702], ["Ga", 0.3926, 0.0659, 0.9294], ["La", 0.4342, 0.9852, 0.6512], ["La", 0.5112, 0.2702, 0.4986], ["O", 0.3596, 0.4382, 0.6342], ["Ga", 0.1359, 0.1805, 0.6764], ["O", 0.7482, 0.2871, 0.891], ["La", 0.0432, 0.2573, 0.5076], ["O", 0.3705, 0.878, 0.8096], ["O", 0.2116, 0.4565, 0.8334], ["La", 0.0019, 0.7841, 0.5042], ["La", 0.0019, 0.9452, 0.9261], ["O", 0.6089, 0.273, 0.7401], ["O", 0.3504, 0.6612, 0.6802], ["O", 0.7204, 0.5109, 0.8511], ["O", 0.6131, 0.0138, 0.6857], ["O", 0.2183, 0.1994, 0.4713], ["O", 0.1242, 0.8303, 0.8832], ["O", 0.635, 0.1429, 0.546], ["O", 0.4621, 0.37, 0.5556], ["O", 0.1654, 0.1459, 0.5567], ["O", 0.3817, 0.3522, 0.9716], ["O", 0.9073, 0.6716, 0.5878], ["O", 0.1403, 0.868, 0.5527], ["O", 0.9457, 0.2994, 0.9571], ["La", 0.5182, 0.7308, 0.4958], ["Ga", 0.512, 0.9922, 0.5446], ["O", 0.4867, 0.973, 0.892], ["O", 0.9739, 0.5304, 0.8829], ["Ga", 0.7053, 0.4418, 0.9015], ["O", 0.9212, 0.4598, 0.6649], ["O", 0.9361, 0.3967, 0.4596], ["Ga", 0.2721, 0.0782, 0.7348], ["O", 0.5415, 0.5086, 0.4751], ["La", 0.1484, 0.8495, 0.6907], ["La", 0.5663, 0.635, 0.6965], ["La", 0.636, 0.9162, 0.9329], ["O", 0.7559, 0.1719, 0.628], ["Ga", 0.2866, 0.5874, 0.6339], ["La", 0.8312, 0.691, 0.8692], ["O", 0.7191, 0.2828, 0.4761], ["La", 0.9709, 0.1595, 0.7607], ["O", 0.8798, 0.871, 0.447], ["Ga", 0.6228, 0.1379, 0.6009], ["O", 0.0897, 0.0944, 0.9785], ["O", 0.7884, 0.9952, 0.757], ["O", 0.2588, 0.8862, 0.629], ["O", 0.1457, 0.4814, 0.7263], ["La", 0.279, 0.3483, 0.7819], ["La", 0.7798, 0.3832, 0.7134], ["La", 0.9024, 0.3056, 0.607], ["La", 0.0168, 0.0009, 0.5871], ["O", 0.4, 0.8996, 0.4476], ["O", 0.4072, 0.1121, 0.5304], ["Ga", 0.9208, 0.537, 0.5592], ["O", 0.7608, 0.6171, 0.7199], ["O", 0.6346, 0.7326, 0.8971], ["La", 0.2443, 0.007, 0.5039], ["Ga", 0.3803, 0.8183, 0.7571], ["O", 0.1527, 0.2124, 0.7314], ["Ga", 0.2753, 0.5842, 0.7235], ["O", 0.9164, 0.6026, 0.5086], ["O", 0.2048, 0.0541, 0.844], ["O", 0.617, 0.649, 0.547], ["O", 0.8799, 0.8808, 0.983], ["O", 0.2259, 0.5268, 0.946], ["La", 0.7503, 0.4987, 0.4883], ["La", 0.4066, 0.1027, 0.8395], ["La", 0.2558, 0.7437, 0.9273], ["O", 0.1875, 0.8005, 0.4722], ["La", 0.0095, 0.5069, 0.9464], ["O", 0.9581, 0.1264, 0.8896], ["O", 0.8246, 0.8924, 0.8937], ["La", 0.5779, 0.5071, 0.5933], ["O", 0.0131, 0.0487, 0.4778], ["O", 0.7761, 0.4482, 0.5686], ["O", 0.8437, 0.3442, 0.7803], ["O", 0.787, 0.0788, 0.9513], ["O", 0.4419, 0.3253, 0.831], ["O", 0.5737, 0.9737, 0.5973], ["La", 0.5189, 0.7465, 0.8352], ["Ga", 0.0659, 0.1323, 0.8475], ["La", 0.3159, 0.2705, 0.5875], ["O", 0.4814, 0.1904, 0.6247], ["O", 0.4003, 0.647, 0.8868], ["O", 0.3766, 0.1536, 0.7679], ["O", 0.6957, 0.6913, 0.4623], ["O", 0.0506, 0.0521, 0.6592], ["O", 0.6072, 0.4435, 0.6696], ["Ga", 0.2772, 0.8125, 0.5794], ["O", 0.279, 0.9638, 0.951], ["Ga", 0.5308, 0.637, 0.9254], ["O", 0.8608, 0.8914, 0.627], ["La", 0.1462, 0.8707, 0.8152], ["La", 0.3587, 0.4055, 0.8913], ["Ga", 0.0837, 0.4554, 0.6747], ["La", 0.822, 0.0231, 0.6769], ["La", 0.584, 0.0673, 0.7491], ["O", 0.9489, 0.6905, 0.8092], ["O", 0.3918, 0.3512, 0.442], ["O", 0.6244, 0.9051, 0.5167], ["O", 0.0678, 0.2622, 0.8153], ["La", 0.0099, 0.4704, 0.8201], ["O", 0.381, 0.9409, 0.7209], ["O", 0.2438, 0.7259, 0.7512], ["O", 0.8779, 0.9096, 0.541], ["La", 0.6539, 0.3301, 0.8139], ["O", 0.5137, 0.1094, 0.9633], ["O", 0.955, 0.8059, 0.7043], ["O", 0.6246, 0.1235, 0.8184], ["Ga", 0.852, 0.2086, 0.9236], ["O", 0.9817, 0.014, 0.8168], ["O", 0.792, 0.5061, 0.9438], ["O", 0.325, 0.6602, 0.5875], ["O", 0.02, 0.4076, 0.5598], ["La", 0.7275, 0.809, 0.5792], ["O", 0.609, 0.6274, 0.9792]]}, "definitions": "The barrier for holes is the channel's valence edge less the insulator's, and that for electrons is the insulator's conduction edge less the channel's. By our own rule, the glass's valence edge passes over one filled level for every 20 anions, which in oxides usually puts it 0.2 to 0.7 eV under the highest, and with nitrogen can put it further. Its conduction edge passes over up to as many empty levels that are spread over fewer than ten atoms.", "run_times": ["r²SCAN and HSE06 on the channel's crystal in our DFT code (8 atoms): 46 s on 16 vCPUs (Intel Xeon).", "melt, quench and vibrations of the glass with PET-MAD, 6 runs (100 atoms): 1,603 to 2,159 s each on 4 vCPUs (AMD EPYC).", "r²SCAN relaxation of the glass in our DFT code, 6 runs (100 atoms): 119 to 457 s each on 16 vCPUs (AMD EPYC, Intel Xeon).", "levels of the glass in our DFT code, once with HSE06 and twice with dielectric-dependent PBE0, 6 runs (100 atoms): 349 to 1,596 s each on 16 vCPUs (AMD EPYC, Intel Xeon).", "melt and quench of the insulator on the channel with PET-MAD, 10 runs (225 atoms): 536 to 1,262 s each on 16 vCPUs (AMD EPYC, Intel Xeon).", "r²SCAN relaxation of the stack in our DFT code, 10 runs (225 atoms): 290 to 1,063 s each on 16 vCPUs (AMD EPYC, Intel Xeon)."]}